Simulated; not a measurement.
{"formula": "Rb2LiFeMo3O12", "space_group": "Pnma", "property": "magnetic ground state among collinear orders", "method": {"name": "r²SCAN+U (U = 2.5 eV on Fe and 2.7 eV on Mo)", "program": "dft", "known_error": "On oxides and halides with a U in our tests, it told rightly whether a magnet has a net moment or is an antiferromagnet in 158 of 184, missed measured ordered moments by 0.3 μB on average, and gave an order to 10 of 11 that really have none. Its competing phases and elements may have used any of our builds. Put on one zero, their energies agreed within 0.13 meV per atom in nine of ten, but about one magnetic run in fifty ended in another state."}, "notes": ["The moments are spins alone, and a site's is that within a sphere whose radius is about 0.4 of its atom's shortest bond.", "A label such as O4 counts that element's sites, in the structure's order.", "In our tests on oxides, the gap in r²SCAN with a U missed measured ones by 0.5 eV on average, and was about as often too wide as too narrow."], "caution": "Some of these results are doubtful; see the notes after them.", "values": {"magnetic_order": "antiferromagnetic", "kind_of_order_is_decided_in_this_method": true, "net_moment_μB_per_formula_unit": 0.0, "site_moments_μB": {"Fe": [4.01, -4.01], "O4": [0.08, -0.08], "O6": [0.06, -0.06], "O7": [0.06, -0.06], "O8": [0.07, -0.07]}, "list_of_orders": [{"order": "the ground state's order (spins opposed in half of the Fe–Fe pairs at 5.29 Å, all at 5.85 Å, half at 6.58 Å and half at 10.68 Å)", "energy_meV_per_magnetic_atom": -1.8}, {"order": "spins opposed in all of the Fe–Fe pairs at 5.29 Å, none at 5.85 Å, none at 6.58 Å and half at 10.68 Å", "energy_meV_per_magnetic_atom": -1.1}, {"order": "spins opposed in all of the Fe–Fe pairs at 5.29 Å, none at 5.85 Å, all at 6.58 Å and all at 10.68 Å", "energy_meV_per_magnetic_atom": -1.1}, {"order": "spins opposed in all of the Fe–Fe pairs at 5.29 Å, none at 5.85 Å, all at 6.58 Å and none at 10.68 Å", "energy_meV_per_magnetic_atom": -1.1}, {"order": "parallel spins", "energy_meV_per_magnetic_atom": 0}]}, "structure": {"cell": {"a": 24.42, "b": 5.853, "c": 8.508}, "sites": [["Rb", "4c", 0.082, 0.25, 0.0541], ["Rb", "4c", 0.2894, 0.25, 0.8674], ["Li", "4c", 0.2079, 0.25, 0.1783], ["Fe", "4c", 0.4415, 0.25, 0.1971], ["Mo", "4c", 0.1397, 0.25, 0.5516], ["Mo", "4c", 0.3216, 0.25, 0.4339], ["Mo", "4c", 0.4794, 0.25, 0.7978], ["O", "4c", 0.1577, 0.25, 0.3509], ["O", "4c", 0.1989, 0.25, 0.6611], ["O", "4c", 0.2789, 0.25, 0.2692], ["O", "4c", 0.3935, 0.25, 0.3818], ["O", "4c", 0.4107, 0.25, 0.7528], ["O", "4c", 0.4897, 0.25, 0.0032], ["O", "8d", 0.0094, 0.501, 0.7897], ["O", "8d", 0.1022, 0.5035, 0.5976], ["O", "8d", 0.1917, 0.505, 0.0471]], "relaxed_in": "r²SCAN+U (U = 2.5 eV on Fe and 2.7 eV on Mo)", "starting_structure": "a calculated one from the Materials Project"}, "ground_state": {"method": "r²SCAN+U", "program": "dft", "energy_above_hull_meV_per_atom": 1}, "notes_on_the_results": {"notes": ["By their coarse meshes of k-points, the list's energies can be several meV off.", "Spins are opposed in half of the Fe–Fe pairs at 5.29 Å and in all at 5.85 Å. The spins form (010) layers 2.9 Å apart, two up and two down.", "This is the lowest state found from nine collinear starts. The list's distances and energies, per Fe, are from rougher runs with fewer k-points, on the structure relaxed from parallel spins. With the full k-points, and relaxed only where that promised a gain, this state lies 1.8 meV per Fe below parallel spins. Relaxing this order promised next to no gain, so its structure is the one to which the parallel start relaxed. The list leaves out further states, from −0.5 up."]}}